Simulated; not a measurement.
{"formula": "Lu3Al5O12", "space_group": "Ia-3d", "property": "spin–orbit splittings at the band edges", "method": {"name": "r²SCAN with spin–orbit coupling", "program": "dft", "known_error": "In our tests on 11 semiconductors with no atom heavier than tellurium, r²SCAN's split-off energies were typically 5% under the measured ones (in Carrier and Wei, arXiv:cond-mat/0403409), while its gaps are usually too narrow, and its spin splittings have had only one test against measurement (Sakano et al., arXiv:1205.3005)."}, "notes": ["The bands, and so the gap, were made self-consistent with spin–orbit coupling, with no atom moved.", "The crystal has an inversion, which with time reversal keeps every level twofold, so no band's spins are split.", "r²SCAN puts lutetium's filled 4f level too high, so it may form the valence top here or mix into it, where a real crystal's doesn't.", "The remaining notes are on the crystal's structure and ground state.", "The gap in r²SCAN is typically 20 to 30% too narrow, by our tests."], "structure": {"cell": {"a": 11.898}, "sites": [["Lu", "24c", 0.125, 0, 0.25], ["Al", "16a", 0, 0, 0], ["Al", "24d", 0.375, 0, 0.25], ["O", "96h", 0.0298, 0.0522, 0.6495]], "relaxed_in": "r²SCAN", "starting_structure": "a calculated one from the Materials Project"}, "values": {"r²SCAN_gap_without_the_coupling_eV": 5.29, "r²SCAN_gap_with_the_coupling_eV": 5.18, "valence_top_at": "H", "conduction_bottom_at": "Γ", "valence_spin_splitting_meV": 0, "valence_spin_splitting_coefficient_α_eV_Å": 0, "conduction_spin_splitting_meV": 0, "conduction_spin_splitting_coefficient_α_eV_Å": 0}, "measured": ["Measured: band gap 7.0 eV (garnet)."], "ground_state": {"method": "r²SCAN", "program": "dft", "energy_above_hull_meV_per_atom": 0, "magnetic_order": "none"}, "notes_on_the_results": {"notes": ["Without the coupling, neither edge is a threefold level that lies clear of the other bands, so no split-off energy is given."]}, "run_times": {"this_property": ["r²SCAN+SOC single point with band energies (80 atoms, 3×3×3 k-mesh, with a search for the band edges over many further k-points): 63 s on 16 vCPUs (AMD EPYC)."]}}